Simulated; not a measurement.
{"material": "amorphous Sc₀.₇Ba₀.₃O₀.₈₂N₀.₃₅ on AlGaAs₂", "family": "amorphous insulators on silicon, germanium and other cubic channels", "design": {"channel": "AlGaAs2", "host": "Sc", "guest": "Ba", "share": 0.3, "nitrogen": 0.3}, "what": "one periodic stack of amorphous Sc₀.₇Ba₀.₃O₀.₈₂N₀.₃₅ and AlGaAs₂(001), with two interfaces", "formula": "Al24Ba18Ga24Sc42As40N24O57", "method": "A stack is periodic, with two abrupt interfaces on AlGaAs₂(001), and has no native oxide, interlayer, hydrogen or fixed charge. Both of the channel's faces end in Al and Ga. The insulator has just enough extra anions to take the electrons of the faces' cut bonds. The channel is an unstrained, ordered cell of eight atoms, and not a random alloy. The insulator was melted and quenched between the faces by the learned potential PET-MAD, with every mass set to 25 u, under restraints that keep the channel whole, its back bonds free of anions, the anions apart and the film unpolarised. Then r²SCAN relaxed it for up to about eight steps at one k-point, with the channel's inner planes held, and lined up the two sides by the potentials at their atoms. The insulator's edges are medians over 6 cells of the glass alone, which PET-MAD quenched and r²SCAN relaxed. They are from PBE0 with 1/ε∞ of exact exchange, in one snapshot of PET-MAD's zero-point and 300 K vibrations. The channel's edges are HSE06's at r²SCAN's lattice, with the valence edge raised as spin–orbit coupling raises r²SCAN's. The code is our DFT code, but for the channel's lattice and spin–orbit shift and the glass's ε∞, which are VASP's.", "check_against_measurements": {"summary": "This method failed its check, against internal photoemission from one group on 12 channels and photoemission from seven groups on silicon. Between channels, a change in the insulator's conduction edge over the channel's valence edge was 0.68 eV off (root mean square), where 0.5 was allowed and predicting no change gives 0.70. A change of insulator was 0.69 eV off for electrons, against 0.64, and 0.87 for holes, against 0.92. Without silica, both were about twice as far off as predicting no change. Against internal photoemission, the conduction edges of insulators other than silica lay 0.5 eV too low on silicon, on average, and 0.5 eV too high on germanium. Barriers for holes were 0.7 eV too high on average, and Al₂O₃'s and HfO₂'s on silicon 0.9 to 2.3 eV too high. Nine of the alloy channels weren't compared, SiGe among them. The channel's gap, which the barrier for electrons subtracts, is unchecked, as are the density, the permittivity and the bonds.", "properties": {}}, "caveats": ["The potential feels no long-range field, and it sets where the ions near the interface end up, and so the interface's dipole. Melting eight pairs again in r²SCAN moved their mean barriers by up to 0.7 eV, and the standard errors leave that out.", "A stack has a gap if r²SCAN gives it over 0.3 eV at its one k-point. The others are averaged in, and the mean is unsound if they are the majority.", "By our own rule, a cell is partly crystallised if its cations' strongest Bragg peak is over half a perfect crystal's. Glassy ones have 0.15 to 0.4 of it, and some lie between.", "The hybrid's gaps of these glasses can miss those of real films by about 2 eV either way. Silica's is 9.9 eV against a measured 8.9 (Afanas'ev and Stesmans, 2000)."], "this_stack": {"electron_barrier_ev": 0.83, "hole_barrier_ev": 0.91, "r2scan_gap_at_one_k_point_ev": 1.624}, "mean_of_all_stacks": {"electron_barrier_ev": 0.566, "hole_barrier_ev": 1.17, "percent_with_a_gap": 100.0}, "partly_crystallised": false, "strongest_bragg_peak_of_the_cations": 0.204, "mean_atom_of_the_channel_faces": {"bonds_to_insulator_anions": 1.812, "bonds_to_insulator_cations": 0.125, "bonds_along_the_face": 0.0, "share_with_under_four_bonds": 0.188}, "largest_force_left_ev_angstrom": 0.159, "quench_ps": 13.8, "structure_from_learned_potential": {"lattice_angstrom": [[11.347, 0.0, 0.0], [0.0, 11.347, 0.0], [0.0, 0.0, 35.677]], "sites_fractional": [["Al", 0.025, 0.0243, 0.3988], ["Ga", 0.2132, 0.2199, 0.3869], ["Al", 0.0053, 0.5345, 0.4061], ["Ga", 0.2271, 0.7138, 0.4042], ["Al", 0.5128, 0.0482, 0.3978], ["Ga", 0.7208, 0.2162, 0.3866], ["Al", 0.5068, 0.5, 0.3964], ["Ga", 0.7084, 0.7179, 0.3971], ["As", 0.113, 0.3879, 0.3614], ["As", 0.3747, 0.1327, 0.3535], ["As", 0.1306, 0.8732, 0.3607], ["As", 0.368, 0.6196, 0.3596], ["As", 0.6308, 0.3807, 0.3552], ["As", 0.881, 0.1196, 0.3571], ["As", 0.6129, 0.8802, 0.3615], ["As", 0.8671, 0.6241, 0.3594], ["Al", 0.0, 0.2551, 0.3184], ["Ga", 0.2478, 0.9958, 0.3173], ["Al", 0.9989, 0.7505, 0.32], ["Ga", 0.2469, 0.4973, 0.3186], ["Al", 0.5029, 0.2562, 0.3161], ["Ga", 0.7472, 0.9918, 0.3186], ["Al", 0.4942, 0.7503, 0.3198], ["Ga", 0.755, 0.5034, 0.3163], ["As", 0.1246, 0.125, 0.2783], ["As", 0.3754, 0.375, 0.2783], ["As", 0.1246, 0.625, 0.2783], ["As", 0.3754, 0.875, 0.2783], ["As", 0.6246, 0.125, 0.2783], ["As", 0.8754, 0.375, 0.2783], ["As", 0.6246, 0.625, 0.2783], ["As", 0.8754, 0.875, 0.2783], ["Al", 0.0, 0.0, 0.2385], ["Ga", 0.25, 0.25, 0.2385], ["Al", 0.0, 0.5, 0.2385], ["Ga", 0.25, 0.75, 0.2385], ["Al", 0.5, 0.0, 0.2385], ["Ga", 0.75, 0.25, 0.2385], ["Al", 0.5, 0.5, 0.2385], ["Ga", 0.75, 0.75, 0.2385], ["As", 0.1246, 0.375, 0.1988], ["As", 0.3754, 0.125, 0.1988], ["As", 0.1246, 0.875, 0.1988], ["As", 0.3754, 0.625, 0.1988], ["As", 0.6246, 0.375, 0.1988], ["As", 0.8754, 0.125, 0.1988], ["As", 0.6246, 0.875, 0.1988], ["As", 0.8754, 0.625, 0.1988], ["Al", 0.0, 0.25, 0.159], ["Ga", 0.25, 0.0, 0.159], ["Al", 0.0, 0.75, 0.159], ["Ga", 0.25, 0.5, 0.159], ["Al", 0.5, 0.25, 0.159], ["Ga", 0.75, 0.0, 0.159], ["Al", 0.5, 0.75, 0.159], ["Ga", 0.75, 0.5, 0.159], ["As", 0.1246, 0.125, 0.1193], ["As", 0.3754, 0.375, 0.1193], ["As", 0.1246, 0.625, 0.1193], ["As", 0.3754, 0.875, 0.1193], ["As", 0.6246, 0.125, 0.1193], ["As", 0.8754, 0.375, 0.1193], ["As", 0.6246, 0.625, 0.1193], ["As", 0.8754, 0.875, 0.1193], ["Al", 0.0034, 0.9977, 0.0757], ["Ga", 0.2426, 0.2559, 0.0795], ["Al", 0.0003, 0.4993, 0.0801], ["Ga", 0.2524, 0.7464, 0.0759], ["Al", 0.495, 0.0066, 0.0813], ["Ga", 0.7525, 0.2494, 0.078], ["Al", 0.4908, 0.5024, 0.0779], ["Ga", 0.7512, 0.7553, 0.0815], ["As", 0.1139, 0.3748, 0.037], ["As", 0.3737, 0.1359, 0.04], ["As", 0.1384, 0.8802, 0.0329], ["As", 0.3662, 0.6131, 0.0331], ["As", 0.6249, 0.3809, 0.0386], ["As", 0.8706, 0.1212, 0.0337], ["As", 0.623, 0.8823, 0.0454], ["As", 0.8865, 0.6351, 0.0411], ["Al", 0.9784, 0.2627, 0.9942], ["Ga", 0.3115, 0.9787, 0.9954], ["Al", 0.0254, 0.7325, 0.9952], ["Ga", 0.2102, 0.5047, 0.9885], ["Al", 0.5081, 0.2481, 0.9989], ["Ga", 0.7151, 0.0128, 0.9982], ["Al", 0.509, 0.7557, 0.0043], ["Ga", 0.7099, 0.5597, 0.0143], ["Ba", 0.707, 0.2173, 0.919], ["O", 0.0986, 0.2906, 0.603], ["N", 0.1964, 0.42, 0.9408], ["O", 0.1464, 0.7907, 0.9046], ["O", 0.4045, 0.5352, 0.4947], ["Sc", 0.1571, 0.88, 0.8542], ["N", 0.0253, 0.8193, 0.743], ["O", 0.784, 0.7625, 0.4408], ["N", 0.2723, 0.812, 0.814], ["O", 0.4255, 0.2602, 0.4971], ["Sc", 0.7636, 0.7768, 0.9569], ["Ba", 0.7436, 0.2895, 0.7301], ["Sc", 0.3574, 0.8624, 0.5061], ["O", 0.2083, 0.566, 0.6956], ["O", 0.091, 0.913, 0.5787], ["N", 0.6593, 0.3637, 0.4883], ["O", 0.9864, 0.0622, 0.6269], ["O", 0.897, 0.3466, 0.962], ["Sc", 0.5792, 0.1176, 0.5524], ["N", 0.0863, 0.6591, 0.4249], ["Sc", 0.3539, 0.0458, 0.886], ["N", 0.7015, 0.9435, 0.9493], ["O", 0.1632, 0.3311, 0.8329], ["O", 0.8067, 0.9032, 0.7669], ["Sc", 0.312, 0.1308, 0.5172], ["O", 0.5861, 0.6177, 0.4197], ["O", 0.8584, 0.8598, 0.6699], ["Sc", 0.1478, 0.6061, 0.9102], ["O", 0.0091, 0.0639, 0.529], ["O", 0.1701, 0.2531, 0.4912], ["Ba", 0.0426, 0.5086, 0.575], ["Sc", 0.271, 0.3044, 0.5947], ["O", 0.8202, 0.5398, 0.7281], ["Sc", 0.9525, 0.8617, 0.6188], ["Sc", 0.3857, 0.0039, 0.5895], ["N", 0.3928, 0.8628, 0.886], ["Sc", 0.6017, 0.5912, 0.8136], ["N", 0.7249, 0.1802, 0.8468], ["O", 0.0128, 0.595, 0.7928], ["Sc", 0.0284, 0.3714, 0.9259], ["O", 0.3321, 0.6391, 0.9164], ["Ba", 0.751, 0.0777, 0.6411], ["O", 0.7155, 0.1015, 0.5196], ["N", 0.997, 0.7531, 0.4983], ["O", 0.7134, 0.4443, 0.8808], ["Sc", 0.2921, 0.3946, 0.4944], ["Ba", 0.2274, 0.6177, 0.7642], ["Sc", 0.0833, 0.1014, 0.5803], ["Ba", 0.6652, 0.954, 0.4676], ["N", 0.2676, 0.1342, 0.5746], ["O", 0.4297, 0.3102, 0.9617], ["O", 0.7131, 0.2737, 0.6637], ["Sc", 0.0617, 0.1072, 0.4762], ["O", 0.4409, 0.4052, 0.428], ["Ba", 0.9206, 0.0979, 0.8071], ["O", 0.7378, 0.6961, 0.9083], ["O", 0.0132, 0.8847, 0.8211], ["Sc", 0.9258, 0.7735, 0.7906], ["N", 0.6188, 0.1485, 0.4198], ["Sc", 0.541, 0.2859, 0.4543], ["Sc", 0.2143, 0.1627, 0.8221], ["N", 0.7779, 0.6539, 0.8199], ["Sc", 0.5218, 0.0051, 0.9461], ["N", 0.0398, 0.7075, 0.6177], ["Sc", 0.06, 0.4742, 0.8357], ["Sc", 0.5604, 0.1245, 0.8303], ["N", 0.9933, 0.5107, 0.8889], ["Sc", 0.2623, 0.2359, 0.9627], ["Sc", 0.1967, 0.7646, 0.5919], ["O", 0.326, 0.8642, 0.6148], ["O", 0.547, 0.8804, 0.73], ["O", 0.9353, 0.4645, 0.4428], ["O", 0.9036, 0.3981, 0.5232], ["Ba", 0.9981, 0.647, 0.6886], ["O", 0.4948, 0.6755, 0.7774], ["Sc", 0.3488, 0.7002, 0.8582], ["Ba", 0.6205, 0.7829, 0.567], ["Sc", 0.1597, 0.9072, 0.7703], ["O", 0.843, 0.8593, 0.5731], ["N", 0.2985, 0.06, 0.9465], ["Sc", 0.3152, 0.807, 0.9321], ["Sc", 0.3208, 0.5318, 0.6554], ["O", 0.9761, 0.9661, 0.442], ["Sc", 0.3702, 0.5855, 0.5543], ["O", 0.667, 0.4425, 0.7919], ["N", 0.6327, 0.6655, 0.9839], ["Sc", 0.425, 0.8388, 0.7793], ["N", 0.1503, 0.108, 0.4177], ["Ba", 0.054, 0.2029, 0.6739], ["O", 0.6307, 0.1443, 0.7721], ["Ba", 0.3894, 0.8214, 0.6798], ["Sc", 0.8223, 0.5843, 0.8759], ["Sc", 0.2698, 0.9598, 0.4336], ["O", 0.0792, 0.2065, 0.96], ["O", 0.4874, 0.5889, 0.8557], ["O", 0.9348, 0.8055, 0.9644], ["O", 0.3856, 0.1788, 0.8369], ["Sc", 0.96, 0.7883, 0.4452], ["O", 0.8984, 0.1072, 0.7153], ["Sc", 0.5369, 0.405, 0.5314], ["Ba", 0.5446, 0.5449, 0.9284], ["O", 0.5848, 0.2837, 0.5684], ["Ba", 0.7784, 0.5647, 0.4859], ["O", 0.1432, 0.0818, 0.7774], ["O", 0.232, 0.9987, 0.4864], ["O", 0.275, 0.5951, 0.6038], ["O", 0.4747, 0.6045, 0.6707], ["Ba", 0.6367, 0.6686, 0.7174], ["N", 0.4234, 0.8642, 0.977], ["O", 0.3513, 0.3633, 0.6404], ["O", 0.2968, 0.8503, 0.7401], ["N", 0.5326, 0.0778, 0.8937], ["O", 0.4372, 0.9887, 0.4355], ["Ba", 0.3449, 0.3905, 0.8708], ["O", 0.9277, 0.2203, 0.4712], ["N", 0.5492, 0.5621, 0.5615], ["Sc", 0.848, 0.5239, 0.7822], ["O", 0.9045, 0.3793, 0.8118], ["O", 0.1212, 0.6361, 0.9718], ["N", 0.2991, 0.771, 0.4506], ["Ba", 0.0528, 0.9915, 0.937], ["Ba", 0.5833, 0.4119, 0.6286], ["O", 0.3237, 0.4047, 0.5501], ["O", 0.5455, 0.948, 0.8085], ["O", 0.2103, 0.573, 0.8539], ["Sc", 0.1589, 0.6749, 0.4881], ["Sc", 0.9761, 0.8869, 0.5368], ["N", 0.172, 0.0553, 0.8656], ["O", 0.1448, 0.498, 0.4982], ["Sc", 0.0189, 0.3729, 0.4826], ["Sc", 0.6449, 0.9774, 0.7631], ["O", 0.5228, 0.7804, 0.4947], ["Sc", 0.905, 0.931, 0.7189], ["Sc", 0.454, 0.6652, 0.4612], ["O", 0.5971, 0.1324, 0.9824], ["N", 0.4385, 0.0048, 0.5335], ["Sc", 0.794, 0.2582, 0.5069], ["Ba", 0.6373, 0.8709, 0.8714], ["O", 0.5604, 0.0274, 0.6013], ["Sc", 0.7441, 0.3483, 0.8343], ["N", 0.2665, 0.7352, 0.5351]]}, "structure_after_r2scan": {"lattice_angstrom": [[11.347, 0.0, 0.0], [0.0, 11.347, 0.0], [0.0, 0.0, 35.677]], "sites_fractional": [["Al", 0.0272, 0.0206, 0.3999], ["Ga", 0.2146, 0.2171, 0.3888], ["Al", 0.0023, 0.5302, 0.4066], ["Ga", 0.2254, 0.7093, 0.406], ["Al", 0.5114, 0.0436, 0.3981], ["Ga", 0.7218, 0.2145, 0.3894], ["Al", 0.5104, 0.4997, 0.3955], ["Ga", 0.7065, 0.7173, 0.3984], ["As", 0.1139, 0.385, 0.3623], ["As", 0.3753, 0.1327, 0.3539], ["As", 0.1317, 0.8706, 0.3611], ["As", 0.3675, 0.6193, 0.36], ["As", 0.6343, 0.3781, 0.3556], ["As", 0.8815, 0.1183, 0.3585], ["As", 0.6131, 0.8786, 0.3618], ["As", 0.866, 0.6249, 0.36], ["Al", 0.9992, 0.2537, 0.319], ["Ga", 0.2481, 0.9955, 0.3179], ["Al", 0.9983, 0.75, 0.3204], ["Ga", 0.2472, 0.4962, 0.3191], ["Al", 0.5035, 0.2561, 0.3165], ["Ga", 0.7475, 0.9923, 0.3192], ["Al", 0.4936, 0.7496, 0.3201], ["Ga", 0.7556, 0.5034, 0.3166], ["As", 0.1246, 0.125, 0.2783], ["As", 0.3754, 0.375, 0.2783], ["As", 0.1246, 0.625, 0.2783], ["As", 0.3754, 0.875, 0.2783], ["As", 0.6246, 0.125, 0.2783], ["As", 0.8754, 0.375, 0.2783], ["As", 0.6246, 0.625, 0.2783], ["As", 0.8754, 0.875, 0.2783], ["Al", 0.0, 0.0, 0.2385], ["Ga", 0.25, 0.25, 0.2385], ["Al", 0.0, 0.5, 0.2385], ["Ga", 0.25, 0.75, 0.2385], ["Al", 0.5, 0.0, 0.2385], ["Ga", 0.75, 0.25, 0.2385], ["Al", 0.5, 0.5, 0.2385], ["Ga", 0.75, 0.75, 0.2385], ["As", 0.1246, 0.375, 0.1988], ["As", 0.3754, 0.125, 0.1988], ["As", 0.1246, 0.875, 0.1988], ["As", 0.3754, 0.625, 0.1988], ["As", 0.6246, 0.375, 0.1988], ["As", 0.8754, 0.125, 0.1988], ["As", 0.6246, 0.875, 0.1988], ["As", 0.8754, 0.625, 0.1988], ["Al", 0.0, 0.25, 0.159], ["Ga", 0.25, 0.0, 0.159], ["Al", 0.0, 0.75, 0.159], ["Ga", 0.25, 0.5, 0.159], ["Al", 0.5, 0.25, 0.159], ["Ga", 0.75, 0.0, 0.159], ["Al", 0.5, 0.75, 0.159], ["Ga", 0.75, 0.5, 0.159], ["As", 0.1246, 0.125, 0.1193], ["As", 0.3754, 0.375, 0.1193], ["As", 0.1246, 0.625, 0.1193], ["As", 0.3754, 0.875, 0.1193], ["As", 0.6246, 0.125, 0.1193], ["As", 0.8754, 0.375, 0.1193], ["As", 0.6246, 0.625, 0.1193], ["As", 0.8754, 0.875, 0.1193], ["Al", 0.0063, 0.9946, 0.0755], ["Ga", 0.246, 0.2526, 0.0795], ["Al", 0.0034, 0.4963, 0.08], ["Ga", 0.2555, 0.7435, 0.0761], ["Al", 0.498, 0.0036, 0.081], ["Ga", 0.7558, 0.2455, 0.0782], ["Al", 0.4948, 0.4982, 0.078], ["Ga", 0.7563, 0.7507, 0.0815], ["As", 0.118, 0.3699, 0.0379], ["As", 0.3774, 0.1337, 0.04], ["As", 0.144, 0.877, 0.0335], ["As", 0.3706, 0.6084, 0.0344], ["As", 0.6287, 0.3739, 0.0391], ["As", 0.8732, 0.1167, 0.0345], ["As", 0.6274, 0.8771, 0.0465], ["As", 0.8931, 0.633, 0.041], ["Al", 0.9885, 0.2536, 0.9952], ["Ga", 0.3211, 0.9726, 0.9953], ["Al", 0.0373, 0.727, 0.9951], ["Ga", 0.2186, 0.4954, 0.9896], ["Al", 0.5171, 0.2384, 0.9981], ["Ga", 0.7202, 0.0031, 0.9988], ["Al", 0.5169, 0.7472, 0.0057], ["Ga", 0.7172, 0.5518, 0.0151], ["Ba", 0.7266, 0.1911, 0.9189], ["O", 0.0949, 0.2795, 0.6077], ["N", 0.2046, 0.4093, 0.9426], ["O", 0.1661, 0.7738, 0.9059], ["O", 0.3973, 0.5184, 0.4983], ["Sc", 0.1668, 0.8587, 0.855], ["N", 0.0432, 0.8053, 0.7447], ["O", 0.7798, 0.7595, 0.4425], ["N", 0.2925, 0.799, 0.8164], ["O", 0.4136, 0.2576, 0.498], ["Sc", 0.7772, 0.7655, 0.9581], ["Ba", 0.7159, 0.2849, 0.7309], ["Sc", 0.3551, 0.8483, 0.5078], ["O", 0.2528, 0.586, 0.6971], ["O", 0.0826, 0.8973, 0.5817], ["N", 0.6528, 0.349, 0.488], ["O", 0.9664, 0.0452, 0.6279], ["O", 0.911, 0.3363, 0.9621], ["Sc", 0.5832, 0.0969, 0.5557], ["N", 0.0837, 0.6535, 0.4262], ["Sc", 0.3698, 0.0258, 0.8859], ["N", 0.7137, 0.9319, 0.9503], ["O", 0.172, 0.3101, 0.8432], ["O", 0.8127, 0.8648, 0.7665], ["Sc", 0.3114, 0.1199, 0.5196], ["O", 0.5868, 0.6151, 0.4204], ["O", 0.8597, 0.8302, 0.6733], ["Sc", 0.1631, 0.5898, 0.9114], ["O", 0.0068, 0.052, 0.5316], ["O", 0.1599, 0.244, 0.4934], ["Ba", 0.0459, 0.4889, 0.5733], ["Sc", 0.2678, 0.2897, 0.5994], ["O", 0.841, 0.5137, 0.7289], ["Sc", 0.9491, 0.8379, 0.6207], ["Sc", 0.383, 0.9933, 0.5924], ["N", 0.4204, 0.8444, 0.8915], ["Sc", 0.6204, 0.5764, 0.8128], ["N", 0.7427, 0.1601, 0.8462], ["O", 0.0318, 0.5758, 0.793], ["Sc", 0.041, 0.3554, 0.9255], ["O", 0.3493, 0.6191, 0.918], ["Ba", 0.7379, 0.0376, 0.6489], ["O", 0.7172, 0.0858, 0.5213], ["N", 0.9943, 0.7482, 0.4993], ["O", 0.7317, 0.4251, 0.8824], ["Sc", 0.2763, 0.3856, 0.4999], ["Ba", 0.2513, 0.6094, 0.7683], ["Sc", 0.0775, 0.0824, 0.584], ["Ba", 0.6521, 0.9426, 0.4695], ["N", 0.2636, 0.1217, 0.5766], ["O", 0.4395, 0.303, 0.9615], ["O", 0.7607, 0.2542, 0.6607], ["Sc", 0.0588, 0.0965, 0.4787], ["O", 0.4445, 0.4105, 0.4282], ["Ba", 0.9287, 0.0809, 0.8024], ["O", 0.7542, 0.6799, 0.9102], ["O", 0.0217, 0.8652, 0.8233], ["Sc", 0.9408, 0.7516, 0.7919], ["N", 0.6154, 0.1439, 0.4206], ["Sc", 0.5298, 0.2799, 0.4539], ["Sc", 0.2216, 0.1459, 0.8269], ["N", 0.7975, 0.6323, 0.8212], ["Sc", 0.5306, 0.9881, 0.9453], ["N", 0.0428, 0.6869, 0.6193], ["Sc", 0.0778, 0.4583, 0.8377], ["Sc", 0.5722, 0.1086, 0.83], ["N", 0.009, 0.499, 0.8901], ["Sc", 0.2743, 0.2252, 0.9647], ["Sc", 0.1975, 0.7535, 0.5945], ["O", 0.315, 0.8632, 0.6193], ["O", 0.563, 0.8759, 0.7294], ["O", 0.9286, 0.4563, 0.4416], ["O", 0.8959, 0.3831, 0.5228], ["Ba", 0.027, 0.6285, 0.6909], ["O", 0.5181, 0.6651, 0.7765], ["Sc", 0.3693, 0.6871, 0.8609], ["Ba", 0.6173, 0.7637, 0.5695], ["Sc", 0.1771, 0.8953, 0.7723], ["O", 0.8366, 0.8368, 0.5757], ["N", 0.3174, 0.0547, 0.9468], ["Sc", 0.33, 0.7855, 0.9347], ["Sc", 0.3533, 0.5234, 0.6564], ["O", 0.9807, 0.958, 0.4424], ["Sc", 0.3714, 0.5737, 0.5572], ["O", 0.6854, 0.423, 0.793], ["N", 0.6405, 0.6595, 0.9855], ["Sc", 0.4479, 0.829, 0.7795], ["N", 0.1529, 0.1024, 0.4189], ["Ba", 0.9814, 0.2208, 0.669], ["O", 0.6249, 0.1349, 0.7728], ["Ba", 0.3918, 0.7944, 0.6814], ["Sc", 0.8374, 0.5673, 0.8771], ["Sc", 0.2677, 0.9525, 0.4354], ["O", 0.0918, 0.1927, 0.9626], ["O", 0.5084, 0.5784, 0.8557], ["O", 0.9483, 0.7998, 0.9641], ["O", 0.3946, 0.158, 0.8388], ["Sc", 0.9564, 0.7823, 0.4462], ["O", 0.8648, 0.0775, 0.7242], ["Sc", 0.5319, 0.3877, 0.5308], ["Ba", 0.5664, 0.5315, 0.928], ["O", 0.5688, 0.2638, 0.5687], ["Ba", 0.7684, 0.5528, 0.4851], ["O", 0.1517, 0.0675, 0.782], ["O", 0.2321, 0.9897, 0.4883], ["O", 0.3009, 0.6039, 0.6089], ["O", 0.5146, 0.584, 0.6689], ["Ba", 0.671, 0.6699, 0.7155], ["N", 0.4301, 0.8554, 0.9797], ["O", 0.3685, 0.355, 0.6403], ["O", 0.3159, 0.8469, 0.7427], ["N", 0.5477, 0.0649, 0.8935], ["O", 0.4348, 0.9839, 0.4357], ["Ba", 0.3593, 0.3735, 0.8759], ["O", 0.9228, 0.2066, 0.4705], ["N", 0.5509, 0.54, 0.5625], ["Sc", 0.8684, 0.5019, 0.7832], ["O", 0.924, 0.3619, 0.8144], ["O", 0.1343, 0.6289, 0.9732], ["N", 0.2987, 0.7611, 0.4527], ["Ba", 0.0677, 0.9824, 0.935], ["Ba", 0.6044, 0.3971, 0.6258], ["O", 0.2927, 0.4025, 0.5556], ["O", 0.5694, 0.934, 0.8083], ["O", 0.2291, 0.5565, 0.8551], ["Sc", 0.154, 0.6663, 0.4896], ["Sc", 0.9676, 0.8763, 0.5394], ["N", 0.1862, 0.0307, 0.8691], ["O", 0.131, 0.49, 0.4986], ["Sc", 0.0099, 0.3617, 0.4814], ["Sc", 0.6645, 0.9702, 0.7614], ["O", 0.517, 0.7609, 0.4968], ["Sc", 0.9132, 0.9066, 0.721], ["Sc", 0.4482, 0.6455, 0.4629], ["O", 0.603, 0.1199, 0.9829], ["N", 0.4392, 0.9934, 0.5354], ["Sc", 0.7891, 0.2428, 0.5059], ["Ba", 0.6603, 0.8577, 0.8713], ["O", 0.5602, 0.0054, 0.6042], ["Sc", 0.7629, 0.3301, 0.8357], ["N", 0.2642, 0.722, 0.5374]]}, "definitions": "The barrier for holes is the channel's valence edge less the insulator's, and that for electrons is the insulator's conduction edge less the channel's. By our own rule, the glass's valence edge passes over one filled level for every 20 anions, which in oxides usually puts it 0.2 to 0.7 eV under the highest, and with nitrogen can put it further. Its conduction edge passes over up to as many empty levels that are spread over fewer than ten atoms.", "run_times": ["r²SCAN and HSE06 on the channel's crystal in our DFT code (8 atoms): 41 s on 16 vCPUs (AMD EPYC).", "melt, quench and vibrations of the glass with PET-MAD, 6 runs (102 atoms): 1,919 to 2,031 s each on 4 vCPUs (AMD EPYC).", "r²SCAN relaxation of the glass in our DFT code, 6 runs (102 atoms): 151 to 1,035 s each on 16 vCPUs (AMD EPYC, Intel Xeon).", "levels of the glass in our DFT code, once with HSE06 and twice with dielectric-dependent PBE0, 6 runs (102 atoms): 295 to 600 s each on 16 vCPUs (AMD EPYC, Intel Xeon).", "melt and quench of the insulator on the channel with PET-MAD, 10 runs (229 atoms): 680 to 1,162 s each on 16 vCPUs (AMD EPYC, Intel Xeon).", "r²SCAN relaxation of the stack in our DFT code, 10 runs (229 atoms): 217 to 605 s each on 16 vCPUs (AMD EPYC, Intel Xeon)."]}